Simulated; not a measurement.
{"formula": "SnO2", "space_group": "Pa-3", "property": "point defect", "of": {"defect": "interstitial H"}, "method": {"name": "HSE06 supercell at one k-point, with the atoms held where r²SCAN left them after a search in PBEsol, and corrected for its size", "program": "VASP 6.6.1, with our DFT code for the band gap and the permittivities, and pydefect 0.10.1 for the correction", "known_error": "Hydrogen's levels were 0.09 eV from measured ones on average in eight semiconductors."}, "notes": ["Charges from +1 to −1 were calculated, in a supercell of 96 atoms whose images lie 10.2 Å apart. There, at one mean-value k-point, away from Γ, VASP relaxed eight defect structures with PBEsol, and then, with r²SCAN, the best at each charge that the defect held. A relaxation stops, often at its first step in the second functional, once it is predicted to gain under 4 meV more in the first or 8 meV in the second, and that gain is counted. One that runs out of steps may have up to 50 meV left. The size correction (after Kumagai and Oba) uses a static permittivity of 21.", "Only the nearest neighbours are listed, so longer bonds may be left out.", "The remaining notes are on the crystal's structure and ground state.", "The gap of an oxide of Zn, Cd, In or tetravalent Sn in r²SCAN is often half the real one."], "caution": "Some of these results are doubtful; see the notes after them.", "values": {"host_band_gap_eV": 2.57, "stable_charges": [1, 0], "transition_levels": [{"charges": "+1/0", "above_valence_band_eV": 2.57, "below_conduction_band_eV": 0.0, "kind": "shallow donor"}]}, "structure": {"cell": {"a": 5.101}, "sites": [["Sn", "4a", 0, 0, 0], ["O", "8c", 0.3397, 0.3397, 0.3397]], "relaxed_in": "r²SCAN", "starting_structure": "a calculated one from the Materials Project"}, "ground_state": {"method": "r²SCAN", "program": "our DFT code", "energy_above_hull_meV_per_atom": 99, "magnetic_order": "none"}, "notes_on_the_results": {"notes": ["VASP then ran HSE06 on two of the defect's structures and on the perfect cell, with the atoms held. Those are the states that were stable in r²SCAN or might become so, and the hybrid hasn't tested any other charge. The valence-band top is the perfect cell's highest level, moved by r²SCAN's step from its k-point to the true top, and the gap of 2.6 eV is HSE06's by our DFT code. These values leave out spin–orbit coupling, which hardly changes the ground state's gap.", "As the Fermi level rises through the gap, the defect's charge goes from +1 to 0. (+1/0) is shallow: no deeper state of its electron was found, and a hydrogen-like model with a calculated band mass of 0.18 free-electron masses binds it by under 0.01 eV. No negative state was found to be stable in the gap.", "Counting from the valence-band top, the study from r²SCAN's energies, in the same gap, has (+1/0) shallow, under 0.01 eV from the conduction-band bottom by a hydrogen-like model.", "At a charge of +1, it has 2 O at 1.16 to 1.28 Å.", "In HSE06 some of the charge is in a band at a charge of 0, so that state is left out.", "These further numbers aren't settled. A state at a charge of 0 isn't counted, since some of the charge is in a band. If it is counted, then by HSE06's own states, at +1 and 0, (+1/0) lies 0.80 eV inside the conduction band. The energy of so spread an electron depends on the cell. At its one k-point, the perfect crystal's lowest empty level lies 1.03 eV above the conduction-band bottom, and the electron gains up to 0.12 eV by exchange with itself.", "A shallow level's depth isn't the hybrid's own, since the model takes its mass and permittivity from the study in r²SCAN. HSE06 often makes so wide a gap too narrow, by a few tenths of an eV or, in the widest, by over 2 eV, so levels may lie further from one edge or both than is given, and one just inside the true gap may be missed.", "The remaining notes are on the crystal's structure and ground state.", "The crystal lies 99 meV per atom above another structure of this formula, one from the Materials Project in space group P4_2/mnm."]}, "run_times": {"this_property": ["Our DFT code, r²SCAN single point (12 atoms, 5×5×5 k-mesh): 7 s on 4 vCPUs (Intel Xeon).", "Our DFT code, HSE06 single point with band energies (12 atoms, 5×5×5 k-mesh, bands at 1 k-point): 22 s on 16 vCPUs (Intel Xeon).", "Our DFT code, r²SCAN single point with band energies (12 atoms, 128 k-points, bands at 4 k-points): 6 s on 4 vCPUs (Intel Xeon).", "Our DFT code, r²SCAN DFPT Γ-point phonons, permittivity and Born charges with their ground state (12 atoms, 108 k-points, further k-points of its own for the field's response): 27 s on 16 vCPUs (AMD EPYC).", "pydefect, finite-size charge corrections, 9 runs: 2 to 3 s each on 4 vCPUs (AMD EPYC), summing to 21 s.", "Its runs, timed or not, include those on the perfect crystal, and the semilocal search for the defect's structures."]}}